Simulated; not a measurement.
{"formula": "ScPt5Al", "space_group": "P4/mmm", "property": "Bader charges", "method": {"name": "r²SCAN, with Bader's analysis of the density", "program": "our DFT code", "known_error": "In our tests on over 100 crystals, our DFT code's and VASP's mean charges of an element differed by 0.01 e in the median, and by about 0.3 e at most, in perchlorates, where our DFT code's match a calculation with all the electrons."}, "notes": ["Sites are numbered by element in the order of the structure's list, and are given only where an element's atoms differ by 0.05 e or more.", "A Bader charge is not an oxidation state: in a salt it's usually smaller, and in an alloy it also counts how the atoms share the space.", "Our own script averages the atoms' charges, and gives any maximum of the density on a bond between two like atoms of a non-metal or metalloid to those atoms.", "Electrons between the atoms, as in an electride, count as an atom's unless the density has a maximum there.", "The values leave out spin–orbit coupling."], "values": {"mean_charges_e": {"Sc": 1.72, "Pt": -0.79, "Al": 2.23}, "charges_of_unlike_sites_e": {"Pt1": -0.56, "Pt2": -0.85}, "mean_basin_volumes_Å3": {"Sc": 9.2, "Pt": 19.7, "Al": 4.3}}, "structure": {"cell": {"a": 3.962, "c": 7.144}, "sites": [["Sc", "1a", 0, 0, 0], ["Pt", "1c", 0.5, 0.5, 0], ["Pt", "4i", 0, 0.5, 0.2845], ["Al", "1d", 0.5, 0.5, 0.5]], "relaxed_in": "r²SCAN", "starting_structure": "a calculated one from the Alexandria database"}, "ground_state": {"method": "r²SCAN", "program": "our DFT code", "energy_above_hull_meV_per_atom": 72, "magnetic_order": "none"}, "run_times": {"this_property": ["Our DFT code, r²SCAN single point with Bader charges (7 atoms, 810 k-points): 27 s on 4 vCPUs (Intel Xeon)."]}}